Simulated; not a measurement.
{"material": "amorphous Si₀.₉Zr₀.₁O₂ on 4H-SiC", "family": "amorphous insulators on GaN and silicon carbide", "design": {"channel": "4H-SiC", "host": "Si", "guest": "Zr", "share": 0.1, "nitrogen": 0}, "what": "one cell of amorphous Si₀.₉Zr₀.₁O₂", "formula": "Zr4O76Si34", "method": "Quenched from the melt with the learned potential PET-MAD, which also gave the vibrations, and relaxed with its cell in r²SCAN (our DFT code). The gap with vibrations is from one snapshot, so its difference from the gap at rest is noisy. A gap is at Γ. It passes over one filled level for every 20 anions, and up to as many empty ones that are spread over fewer than ten atoms. The optical permittivity is from r²SCAN in VASP.", "check_against_measurements": {"summary": "Barriers for holes were compared with 18 photoemission values from three groups, mostly of simple oxides on GaN. A change of insulator within one group's values was 0.63 eV off, against 1.03 eV for predicting no change, but among the metal oxides alone it was hardly better than predicting no change. Barriers for electrons failed the same check (1.6 eV off, no better than no change), and oxynitrides, the interface's own dipole and the other properties are unchecked.", "properties": {"barrier for holes": {"bar": "missed, with an error in a change of 0.63 eV, where 0.5 was allowed and predicting no change gives 1.03", "least_change_taken_as_resolved": "0.65 eV"}}, "failed": {"barrier for electrons": "an error in a change of 1.63 eV, against a bar of 0.50 and 1.60 for predicting no change"}}, "known_limit": "Against 12 measured cases on GaN and SiC, ten of this method's conduction edges were within about 0.8 eV, as often high as low. MgO's was about 3 eV too low, and that of an oxide of Al and Ti 1.5 eV too high. So a change in the barrier for electrons between insulators was no better than predicting none.", "caveats": ["By our own rule, a cell is partly crystallised if its cations' strongest Bragg peak is over half a perfect crystal's. Glassy ones have 0.15 to 0.4 of it, and some lie between.", "The hybrid's gaps of these glasses can miss those of real films by about 2 eV either way. Silica's is 9.9 eV against a measured 8.9 (Afanas'ev and Stesmans, 2000), and MgO's barriers on GaN are 2.3 eV for holes and 0.1 for electrons, against a measured 1.2 and 2.8 (Supardan and colleagues, 2019)."], "quench_ps": 13.8, "partly_crystallised": false, "density_g_cm3": 2.488, "optical_permittivity_zz": 2.299, "gap_ev": {"r2scan": 5.732, "hse06": 6.931, "dielectric_dependent_pbe0": 9.634, "dielectric_dependent_pbe0_with_vibrations": 9.374}, "cations": {"Si": {"anions_around": 4.0, "median_bond_angstrom": 1.62}, "Zr": {"anions_around": 5.0, "median_bond_angstrom": 1.999}}, "largest_force_left_ev_angstrom": 0.048, "structure_from_learned_potential": {"lattice_angstrom": [[11.928, 0.0, 0.0], [0.0, 11.928, 0.0], [0.0, 0.0, 11.928]], "sites_fractional": [["O", 0.8352, 0.6662, 0.8871], ["O", 0.6359, 0.2565, 0.2851], ["O", 0.0118, 0.4389, 0.3568], ["Si", 0.069, 0.9242, 0.2988], ["Si", 0.9077, 0.9869, 0.7699], ["O", 0.9818, 0.7472, 0.5445], ["O", 0.9627, 0.2908, 0.8892], ["Si", 0.2019, 0.8466, 0.0945], ["Si", 0.2918, 0.6133, 0.4762], ["O", 0.4647, 0.6799, 0.1142], ["Si", 0.8684, 0.6674, 0.5456], ["O", 0.3277, 0.8571, 0.1425], ["O", 0.2387, 0.0191, 0.8219], ["Si", 0.9142, 0.846, 0.4689], ["Si", 0.3538, 0.9552, 0.7909], ["Si", 0.5305, 0.3383, 0.312], ["Zr", 0.8575, 0.1267, 0.5719], ["O", 0.5277, 0.9037, 0.0925], ["Si", 0.2677, 0.3198, 0.6893], ["O", 0.435, 0.5813, 0.7319], ["O", 0.3158, 0.2967, 0.5631], ["O", 0.6549, 0.5816, 0.7933], ["Si", 0.4538, 0.8084, 0.1563], ["Si", 0.0267, 0.2378, 0.9958], ["O", 0.1959, 0.733, 0.0228], ["O", 0.8439, 0.4581, 0.7994], ["O", 0.223, 0.3652, 0.3659], ["Si", 0.5567, 0.524, 0.7199], ["O", 0.8279, 0.6426, 0.672], ["Si", 0.303, 0.2759, 0.4273], ["O", 0.6671, 0.5296, 0.0646], ["O", 0.9607, 0.5312, 0.0801], ["O", 0.8486, 0.2538, 0.6976], ["O", 0.5247, 0.2519, 0.9275], ["O", 0.9317, 0.8546, 0.7904], ["Zr", 0.475, 0.0102, 0.9833], ["Si", 0.7561, 0.2315, 0.3465], ["O", 0.1901, 0.0497, 0.5927], ["O", 0.9412, 0.8164, 0.0079], ["O", 0.3923, 0.5185, 0.4824], ["O", 0.4322, 0.4484, 0.9497], ["O", 0.4912, 0.41, 0.2033], ["O", 0.5534, 0.6407, 0.399], ["Si", 0.9396, 0.7573, 0.8851], ["O", 0.8529, 0.9716, 0.1485], ["O", 0.6368, 0.1603, 0.7572], ["O", 0.807, 0.0118, 0.6848], ["O", 0.4549, 0.0543, 0.7965], ["O", 0.9492, 0.1581, 0.0733], ["O", 0.0504, 0.685, 0.8649], ["Zr", 0.507, 0.5207, 0.0824], ["Si", 0.4761, 0.7521, 0.3982], ["O", 0.5076, 0.8244, 0.5081], ["O", 0.7418, 0.1578, 0.4579], ["O", 0.7985, 0.7654, 0.4756], ["O", 0.7483, 0.2895, 0.8977], ["O", 0.0177, 0.0605, 0.7365], ["O", 0.0745, 0.3385, 0.0727], ["O", 0.1318, 0.1634, 0.9521], ["Si", 0.8543, 0.3214, 0.8119], ["Si", 0.8344, 0.8546, 0.0853], ["O", 0.1649, 0.9529, 0.0183], ["Si", 0.5792, 0.0407, 0.7336], ["O", 0.82, 0.5273, 0.275], ["O", 0.8341, 0.1652, 0.2568], ["O", 0.3354, 0.0905, 0.0117], ["O", 0.2648, 0.6468, 0.6049], ["O", 0.6384, 0.9466, 0.8158], ["O", 0.1195, 0.8469, 0.1998], ["O", 0.8498, 0.031, 0.8883], ["O", 0.5796, 0.4232, 0.4056], ["O", 0.7984, 0.7487, 0.1583], ["Si", 0.1413, 0.4673, 0.333], ["Si", 0.7267, 0.9835, 0.9151], ["Si", 0.9164, 0.0871, 0.184], ["Si", 0.7914, 0.5824, 0.7863], ["O", 0.1604, 0.2389, 0.7081], ["O", 0.2567, 0.6422, 0.8276], ["Si", 0.4468, 0.9299, 0.5634], ["Si", 0.2371, 0.0358, 0.4657], ["O", 0.1508, 0.4986, 0.2009], ["Si", 0.6455, 0.208, 0.8852], ["O", 0.5506, 0.0086, 0.6074], ["Si", 0.5289, 0.5279, 0.4704], ["O", 0.969, 0.8455, 0.3437], ["O", 0.1643, 0.9497, 0.3922], ["O", 0.0264, 0.0457, 0.2522], ["Si", 0.2997, 0.579, 0.7172], ["O", 0.2448, 0.1559, 0.4054], ["O", 0.2459, 0.4539, 0.704], ["Si", 0.4563, 0.3513, 0.8594], ["O", 0.5439, 0.3957, 0.764], ["O", 0.3658, 0.9903, 0.4757], ["O", 0.1826, 0.5714, 0.4104], ["O", 0.3441, 0.7186, 0.4086], ["O", 0.4942, 0.8203, 0.2851], ["O", 0.5917, 0.5308, 0.59], ["O", 0.7324, 0.8787, 0.9963], ["Si", 0.1646, 0.6456, 0.9254], ["O", 0.9121, 0.9741, 0.5037], ["O", 0.8715, 0.5451, 0.4868], ["O", 0.3947, 0.8877, 0.901], ["Si", 0.083, 0.473, 0.085], ["Si", 0.2151, 0.0595, 0.9527], ["Si", 0.8804, 0.4642, 0.3782], ["O", 0.6512, 0.0914, 0.9673], ["O", 0.3538, 0.2927, 0.7928], ["O", 0.156, 0.5227, 0.9813], ["Zr", 0.8117, 0.5871, 0.1261], ["O", 0.8192, 0.3445, 0.3898], ["O", 0.0159, 0.1789, 0.5509], ["O", 0.4249, 0.2737, 0.3676], ["O", 0.37, 0.8945, 0.6725], ["Si", 0.0968, 0.1334, 0.6477]]}, "structure_after_r2scan": {"lattice_angstrom": [[12.039, 0.004, -0.215], [0.004, 11.668, -0.091], [-0.215, -0.091, 12.053]], "sites_fractional": [["O", 0.8421, 0.67, 0.8805], ["O", 0.6287, 0.2525, 0.2802], ["O", 0.0113, 0.4341, 0.3586], ["Si", 0.0609, 0.9163, 0.2924], ["Si", 0.913, 0.9875, 0.7637], ["O", 0.9782, 0.7503, 0.5405], ["O", 0.9626, 0.2908, 0.887], ["Si", 0.2094, 0.8464, 0.1032], ["Si", 0.2928, 0.6137, 0.4789], ["O", 0.4753, 0.689, 0.1246], ["Si", 0.8656, 0.6695, 0.5423], ["O", 0.3308, 0.8598, 0.1625], ["O", 0.2437, 0.0113, 0.8309], ["Si", 0.9112, 0.8442, 0.457], ["Si", 0.361, 0.9525, 0.8037], ["Si", 0.5248, 0.3337, 0.314], ["Zr", 0.8578, 0.1263, 0.564], ["O", 0.5277, 0.9205, 0.1136], ["Si", 0.2747, 0.3183, 0.686], ["O", 0.4373, 0.5927, 0.7376], ["O", 0.3218, 0.289, 0.5628], ["O", 0.659, 0.5911, 0.7932], ["Si", 0.4593, 0.8186, 0.1725], ["Si", 0.0263, 0.2348, 0.9933], ["O", 0.2124, 0.7329, 0.0263], ["O", 0.8446, 0.4607, 0.7906], ["O", 0.2198, 0.3588, 0.369], ["Si", 0.5562, 0.531, 0.7259], ["O", 0.8232, 0.6483, 0.6655], ["Si", 0.3032, 0.2683, 0.4276], ["O", 0.6662, 0.5206, 0.0687], ["O", 0.9618, 0.5301, 0.0758], ["O", 0.8448, 0.2504, 0.6953], ["O", 0.5309, 0.2573, 0.9319], ["O", 0.9428, 0.8546, 0.7881], ["Zr", 0.4832, 0.0234, 0.9967], ["Si", 0.7524, 0.2303, 0.3379], ["O", 0.1835, 0.0443, 0.5922], ["O", 0.9381, 0.8258, 0.0054], ["O", 0.3905, 0.5147, 0.4872], ["O", 0.4301, 0.4535, 0.9557], ["O", 0.4873, 0.4144, 0.2106], ["O", 0.5514, 0.6341, 0.4054], ["Si", 0.9456, 0.7612, 0.8858], ["O", 0.8372, 0.9763, 0.1382], ["O", 0.6289, 0.17, 0.7527], ["O", 0.8169, 0.0053, 0.6712], ["O", 0.4563, 0.0578, 0.8046], ["O", 0.9478, 0.1564, 0.0677], ["O", 0.0558, 0.6871, 0.8753], ["Zr", 0.5084, 0.5246, 0.0905], ["Si", 0.477, 0.7495, 0.4073], ["O", 0.5046, 0.8142, 0.5248], ["O", 0.7424, 0.154, 0.4461], ["O", 0.7959, 0.7646, 0.4663], ["O", 0.751, 0.295, 0.8932], ["O", 0.0215, 0.0637, 0.7363], ["O", 0.0763, 0.3354, 0.0734], ["O", 0.1301, 0.1598, 0.9507], ["Si", 0.8541, 0.3219, 0.8081], ["Si", 0.826, 0.8564, 0.0725], ["O", 0.1756, 0.9554, 0.0281], ["Si", 0.5694, 0.0482, 0.7304], ["O", 0.828, 0.534, 0.2726], ["O", 0.8302, 0.1717, 0.2453], ["O", 0.3408, 0.1009, 0.0133], ["O", 0.2694, 0.6541, 0.6056], ["O", 0.6433, 0.9494, 0.7926], ["O", 0.1181, 0.8405, 0.1966], ["O", 0.8491, 0.0312, 0.8767], ["O", 0.5745, 0.4123, 0.4156], ["O", 0.7927, 0.7481, 0.1426], ["Si", 0.1389, 0.4639, 0.3364], ["Si", 0.7269, 0.9828, 0.897], ["Si", 0.9098, 0.0882, 0.1758], ["Si", 0.7929, 0.5878, 0.7793], ["O", 0.1666, 0.24, 0.7048], ["O", 0.2553, 0.6391, 0.8292], ["Si", 0.4369, 0.9207, 0.5736], ["Si", 0.2281, 0.025, 0.4681], ["O", 0.147, 0.4981, 0.2068], ["Si", 0.6467, 0.2142, 0.8809], ["O", 0.5296, 0.0189, 0.6063], ["Si", 0.5256, 0.5217, 0.4772], ["O", 0.9627, 0.8345, 0.3333], ["O", 0.1508, 0.9421, 0.3921], ["O", 0.0165, 0.0394, 0.2458], ["Si", 0.3031, 0.5846, 0.7176], ["O", 0.2454, 0.145, 0.4075], ["O", 0.2547, 0.4556, 0.6963], ["Si", 0.4574, 0.3562, 0.8647], ["O", 0.5436, 0.4033, 0.775], ["O", 0.3496, 0.9658, 0.4823], ["O", 0.1813, 0.5699, 0.4154], ["O", 0.3456, 0.7154, 0.4075], ["O", 0.5005, 0.8255, 0.3019], ["O", 0.5873, 0.527, 0.5975], ["O", 0.7262, 0.8767, 0.9781], ["Si", 0.1716, 0.6442, 0.9302], ["O", 0.912, 0.9769, 0.4862], ["O", 0.8727, 0.5427, 0.487], ["O", 0.4098, 0.8919, 0.9154], ["Si", 0.0842, 0.4728, 0.0868], ["Si", 0.2207, 0.0602, 0.9576], ["Si", 0.882, 0.4646, 0.3761], ["O", 0.6563, 0.0919, 0.9553], ["O", 0.3591, 0.2928, 0.7926], ["O", 0.1596, 0.5213, 0.9884], ["Zr", 0.8137, 0.5827, 0.122], ["O", 0.8135, 0.3471, 0.3824], ["O", 0.0138, 0.1826, 0.5516], ["O", 0.4195, 0.2664, 0.3627], ["O", 0.3735, 0.8869, 0.6871], ["Si", 0.0964, 0.1341, 0.6468]]}, "run_times": ["r²SCAN and HSE06 on the channel's crystal in our DFT code (8 atoms): 8 s on 16 vCPUs (Intel Xeon).", "melt, quench and vibrations of the glass with PET-MAD, 6 runs (114 atoms): 2,374 to 2,482 s each on 4 vCPUs (AMD EPYC).", "r²SCAN relaxation of the glass in our DFT code, 6 runs (114 atoms): 124 to 277 s each on 16 vCPUs (AMD EPYC, Intel Xeon).", "levels of the glass in our DFT code, once with HSE06 and twice with dielectric-dependent PBE0, 6 runs (114 atoms): 188 to 464 s each on 16 vCPUs (AMD EPYC, Intel Xeon).", "melt and quench of the insulator on the channel with PET-MAD, 10 runs (288 atoms): 868 to 1,802 s each on 16 vCPUs (AMD EPYC, Intel Xeon).", "r²SCAN relaxation of the stack in our DFT code, 10 runs (384 atoms): 182 to 245 s each on 16 vCPUs (AMD EPYC)."]}